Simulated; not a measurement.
{"formula": "Bi2Ge3Te6", "space_group": "R-3m", "property": "Seebeck coefficient against doping and temperature", "of": {"carriers": "electrons"}, "method": {"name": "Boltzmann equation at a constant relaxation time, on r²SCAN's bands with spin–orbit coupling and without rVV10", "program": "The DFT code and BoltzTraP2 26.3.1", "known_error": "In our tests on six undoped semimetals at 300 K, it had the wrong sign in four, and missed the measured coefficients by 9 to 177 μV/K. In later tests with the DFT code on ScAs and WSi₂, whose bands overlap by over 1 eV, it had the right signs, and missed their small coefficients by up to 7 μV/K. In our tests on 18 doped crystals with gaps under 1 eV in r²SCAN, it missed 76 measured coefficients by 24 μV/K in the median, and nine in ten by under 100. Our checks add no k-points between the lines that a note describes, so a value can occasionally be off by several times what they show, above all where many bands cross near an edge, as in a supercell."}, "notes": ["Each mass is that of one parabolic band with as many electrons and the same conductivity or Seebeck coefficient. Those are of the electrons alone, and count the undoped crystal's own among them.", "While one sign of carrier conducts, the coefficient depends on how the relaxation time changes with energy, and not on its length. The second set of values has scattering in proportion to the density of states, which in doped crystals missed measurements by more, nearly always falling short, and sometimes had the wrong sign.", "Doping only moves the Fermi level in the static crystal's bands, which is crude at 10²¹ per cm³. Phonon drag and polarons are left out, and whether the crystal can be so doped or so heated isn't calculated.", "The remaining notes are on the crystal's structure and ground state.", "The ground state's two gaps alone don't show whether spin–orbit coupling has inverted the bands.", "Without spin–orbit coupling, the gap in r²SCAN+rVV10 of a compound of Pb, Bi or Po can be far wider than the real one, as it is in PbTe and Bi₂Te₃.", "With spin–orbit coupling a gap in r²SCAN+rVV10 is usually too narrow, unless the bands are inverted, so it needn't be nearer the real one than the gap without."], "caution": "Some of these results are doubtful; see the notes after them.", "structure": {"cell": {"a": 4.282, "c": 62.696}, "sites": [["Bi", "6c", 0, 0, 0.4475], ["Ge", "3a", 0, 0, 0], ["Ge", "6c", 0, 0, 0.2795], ["Te", "6c", 0, 0, 0.0803], ["Te", "6c", 0, 0, 0.191], ["Te", "6c", 0, 0, 0.3602]], "relaxed_in": "r²SCAN+rVV10", "starting_structure": "a guess, made by putting other elements into another crystal's structure, and relaxing or resizing it with learned potentials"}, "values": {"net_doping_per_cm3": [1e+18, 1e+19, 1e+20, 1e+21], "seebeck_coefficient_microvolt_per_K": {"300 K": [17, -155, -46, null], "600 K": [137, 62, -94, -115], "900 K": [105, 84, -87, -134]}, "seebeck_coefficient_with_scattering_by_density_of_states_microvolt_per_K": {"300 K": [8, null, -12, null], "600 K": [-30, -48, -35, 4], "900 K": [-39, -42, -42, 2]}, "seebeck_coefficient_by_axis_microvolt_per_K": {"a": {"300 K": [-15, -158, -46, null], "600 K": [92, 20, -92, -96], "900 K": [68, 48, -91, -113]}, "c": {"300 K": [445, -12, -76, null], "600 K": [412, 416, -166, -184], "900 K": [299, 289, null, -202]}}, "conductivity_over_relaxation_time_1e18_per_ohm_m_s": {"300 K": [0.29, 0.91, 5.4, null], "600 K": [2.2, 2.1, 5.2, 40], "900 K": [5.2, 5.1, 6.0, 38]}, "conductivity_over_relaxation_time_by_axis_1e18_per_ohm_m_s": {"a": {"300 K": [0.41, 1.3, 8.0, null], "600 K": [2.8, 2.9, 7.7, 47], "900 K": [6.5, 6.5, 8.4, 44]}, "c": {"300 K": [0.061, 0.059, 0.19, null], "600 K": [0.93, 0.67, 0.32, 26], "900 K": [2.5, 2.3, 1.4, 26]}}, "undoped_seebeck_coefficient_microvolt_per_K": {"300 K": 148, "600 K": 145, "900 K": 107}, "undoped_seebeck_coefficient_with_scattering_by_density_of_states_microvolt_per_K": {"300 K": 55, "600 K": -27, "900 K": -39}, "undoped_seebeck_coefficient_by_axis_microvolt_per_K": {"a": {"300 K": 112, "600 K": 100, "900 K": 70}, "c": {"300 K": 501, "600 K": 410, "900 K": 299}}, "undoped_conductivity_over_relaxation_time_1e18_per_ohm_m_s": {"300 K": 0.3, "600 K": 2.2, "900 K": 5.2}, "undoped_conductivity_over_relaxation_time_by_axis_1e18_per_ohm_m_s": {"a": {"300 K": 0.41, "600 K": 2.8, "900 K": 6.5}, "c": {"300 K": 0.084, "600 K": 0.97, "900 K": 2.5}}, "undoped_carriers_of_each_sign_per_cm3": {"300 K": 1.1e+18, "600 K": 1.4e+19, "900 K": 4.4e+19}, "fermi_level_above_the_conduction_band_bottom_eV": {"300 K": [-0.02, 0.03, 0.19, null], "600 K": [0.0, 0.02, 0.17, 0.49], "900 K": [0.04, 0.05, 0.14, 0.46]}, "conductivity_mass_in_electron_masses": {"300 K": [0.28, 0.32, 0.52, null], "600 K": [0.42, 0.43, 0.55, 0.71], "900 K": [0.53, 0.54, 0.59, 0.75]}, "seebeck_mass_in_electron_masses": {"300 K": [0.34, 0.34, 0.33, null], "600 K": [0.35, 0.35, 0.4, 2.1], "900 K": [0.46, 0.47, 0.56, 1.7]}, "highest_power_factor_over_relaxation_time_1e10_W_per_m_K2_s": {"300 K": 22, "600 K": 52, "900 K": 67}, "doping_at_that_power_factor_per_cm3": {"300 K": 9e+20, "600 K": 1e+21, "900 K": 1e+21}, "seebeck_coefficient_at_that_power_factor_microvolt_per_K": {"300 K": -81, "600 K": -115, "900 K": -134}, "with_a_coefficient_of_at_least_100_microvolt_per_K": {"highest_power_factor_over_relaxation_time_1e10_W_per_m_K2_s": {"300 K": 2.3}, "doping_at_that_power_factor_per_cm3": {"300 K": 1e+19}, "seebeck_coefficient_at_that_power_factor_microvolt_per_K": {"300 K": -138}}, "gap_of_these_bands_eV": 0.07}, "ground_state": {"method": "r²SCAN+rVV10", "program": "dft", "energy_above_hull_meV_per_atom": 43, "magnetic_order": "none"}, "notes_on_the_results": {"notes": ["The undoped crystal's own electrons and holes change the coefficient by 10 μV/K or more up to 10¹⁹ per cm³ at 300 K, up to 10¹⁹ at 600 K and up to 10²⁰ at 900 K, and the second set's often at heavier doping and lower temperature too. Those values, of which some even have their sign reversed, hang on the gap, and on giving electrons and holes the same relaxation time. r²SCAN usually makes a gap too narrow. HSE06 gives these bands a gap of 0.19 eV.", "The bands have a gap of 0.07 eV, against a gap of 0.67 eV without spin–orbit coupling. A narrow gap or an overlap can change much with the method, and these results with it.", "The sums count the calculated bands' states within 1.2 eV of the band edges, with BoltzTraP2's limit on the Fermi function's argument (fd._FD_XMAX) set to 60. For the second set, our script finds the mean squared velocity at each energy in bins of 0.005 meV, on up to eight randomly shifted k-meshes.", "BoltzTraP2 interpolated the bands from 1,977 k-points that symmetry leaves distinct, and misses further points near the edges by about 1 meV. The crystal's lattice planes lie up to 20.9 Å apart, so each k-point near a band edge was put on a line of 16 across the zone, at right angles to those planes. As a check, the sums were repeated with lines of half as many, and with a Fourier series that is smoother from one line to the next, and on a coarser mesh of the interpolated bands, each time with other random shifts. That changes the given tables of Seebeck coefficients and conductivities by 4% or less, with a coefficient's size taken as at least 86 μV/K and at most 500. Any that it changes by over 5%, or doesn't give, is null, as is an axis's coefficient wherever its conductivity is. So is any mass or power factor that rests on one, or itself changes by over 10%, or whose best doping isn't settled.", "The undoped values hang on the gap, and the coefficient above all on the assumption that electrons and holes have the same relaxation time. At 600 and 900 K the two sets disagree even in its sign, so the bands alone don't settle it.", "A Seebeck coefficient is also null where the Fermi level would lie over 0.5 eV beyond the gap, which wasn't calculated.", "The values without an axis are for grains of all orientations side by side. It can conduct under 5% as well along c as it does at best, so the coefficient there is of little use, and a few carriers of the other sign can set it.", "The highest power factor is sought among the dopings of 10¹⁷ to 10²¹ per cm³ that give the coefficient the carriers' own sign, and leave the Fermi level within 0.5 eV of the gap. At 300, 600 and 900 K it is still rising at one of those limits. At 300 K its coefficient is under 100 μV/K in size, so the carriers' own conduction of heat would leave a poor thermoelectric."]}, "run_times": {"this_property": ["r²SCAN single point, 2 runs (11 atoms): 11 s (49 k-points) and 14 s (169 k-points) on 4 vCPUs (AMD EPYC).", "r²SCAN single point with band energies (11 atoms, 100 k-points, bands at 49 k-points): 7 s on 16 vCPUs (AMD EPYC).", "r²SCAN single point with band energies (11 atoms, 100 k-points, bands at 28 k-points): 21 s on 4 vCPUs (AMD EPYC).", "r²SCAN+SOC single point with band energies, 4 runs (11 atoms, 64 k-points): from 20 s (bands at 21 k-points) to 66 s (bands at 111 k-points) on 16 vCPUs (AMD EPYC), summing to 2.8 min.", "r²SCAN+SOC single point with band energies, 8 runs (11 atoms, 64 k-points): from 79 s (bands at 218 k-points) to 6.5 min (bands at 217 k-points) on 16 vCPUs (Intel Xeon), summing to 23 min.", "BoltzTraP2, band interpolation and Boltzmann transport, 4 runs (11 atoms, 11 bands): from 76 s (997 irreducible k-points) to 2.9 min (1,977 irreducible k-points) on 4 vCPUs, summing to 7.8 min.", "Together these used 7.4 vCPU-hours."]}}